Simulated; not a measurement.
{"formula": "LiLa2MoO6", "space_group": "P2_1/c", "property": "refractive index and optical absorption", "method": {"name": "r²SCAN+U by independent particles, moved to HSE06's gap, without excitons, local fields, phonons or spin–orbit coupling", "program": "dft", "known_error": "We have no test on magnets, and in our tests on 54 other crystals with direct gaps over 1.2 eV, it missed the refractive index measured below the gap by 3% on average."}, "notes": ["Those differ slightly, which adds to the error of any difference between the runs, and can by itself fail a check.", "In a magnet one shift for all transitions is crude, and those within an ion's own shell, which colour many such crystals, are missing. r²SCAN+U misplaces the f levels of La, so the transitions from or to them are unreliable.", "The onsets share the error of HSE06's gap. In our one test on a magnet of a 4d or 5d metal HSE06's gap was about 2 eV wider than the measured one, and in 44 magnetic insulators of 3d metals it missed by 0.7 eV on average.", "The remaining notes are on the crystal's structure and ground state.", "The gap in r²SCAN+U may be too narrow, but a U on Mo or W can also open a gap in a crystal that is really a metal.", "r²SCAN+U can choose the wrong magnetic order, or give one to a crystal that really has none.", "A U can give moments to a compound with one d electron that really has none, as it does the metal SrVO₃, and VO₂, whose ions really pair."], "caution": "Some of these results are doubtful; see the notes after them.", "values": {"refractive_index_at_long_wavelengths": 2.27, "electronic_permittivity": 5.14, "refractive_index_at_589_nm": 2.2, "refractive_index_at_589_nm_by_polarisation": {"nearly perpendicular to the ab plane": 1.91, "at 9° from a": 2.33, "along b": 2.34}, "birefringence_at_long_wavelengths": 0.077, "birefringence_at_589_nm": 0.424, "abbe_number": null, "onset_of_direct_absorption_at_1_per_μm_eV": 1.81, "onset_above_band_gap_eV": 0.12, "onset_of_direct_absorption_at_10_per_μm_eV": 3.83, "direct_absorption_at_589_nm_per_μm": 5.5, "efficiency_of_an_ideal_solar_cell_0.5_μm_thick_by_direct_absorption_percent": 14.4}, "structure": {"cell": {"a": 5.585, "b": 5.666, "c": 9.655, "beta": 124.3}, "sites": [["Li", "2a", 0, 0, 0], ["La", "4e", 0.2359, 0.0512, 0.7445], ["Mo", "2d", 0.5, 0, 0.5], ["O", "4e", 0.1636, 0.1939, 0.4541], ["O", "4e", 0.269, 0.7228, 0.4537], ["O", "4e", 0.3444, 0.0242, 0.2562]], "relaxed_in": "r²SCAN+U (U = 2.7 eV on Mo)", "starting_structure": "a measured one from the Crystallography Open Database"}, "ground_state": {"method": "r²SCAN+U", "program": "dft", "energy_above_hull_meV_per_atom": 0, "magnetic_order": "ferromagnetic"}, "notes_on_the_results": {"notes": ["Every transition is moved up by 0.37 eV, which makes the least direct gap 1.71 eV, as in HSE06. The band gap in HSE06 is 1.68 eV, and without phonons nothing is absorbed between the two.", "The transition across r²SCAN+U's least direct gap, at Γ, is forbidden or nearly so: its Kane energy 2|p|²/m is under 0.01 eV. The first transition at that point whose mean Kane energy is 1 eV or more lies 2.79 eV higher.", "Some polarisation reaches 1 per μm at 1.79 eV, and at 1.92 eV all of them do, a spread of 0.12 eV. The first polarisation lies at 62° from c and the last at 23° from c, 84° apart.", "Up to 9 eV, the mean ε₂, smoothed, has peaks of 1.1 at 2.0 eV, 4.7 at 4.5 eV and 4.3 at 6.4 eV.", "Light of 589 nm lies above the direct gap, so the index there is the real part of a complex one, which we haven't tested and which can change fast with the wavelength. The mean index doesn't rise from 656 nm to 486, where it is 2.47 and 2.31, so it has no Abbe number.", "Sunlight (AM1.5G) offers 23.0 mA/cm² above the band gap of 1.68 eV, of which a film 500 nm thick on a mirror, with no reflection at its front, absorbs 11.5. With only the radiative loss of a perfect absorber with that gap, a film's efficiency would be 14.4%.", "HSE06 can hold up moments and open a false gap in a compound of a 4d or 5d metal that is really a metal, as many ruthenates and molybdates are."]}, "run_times": {"this_property": ["HSE06 single point with band energies (20 atoms, 36 k-points, bands at 8 k-points, spin-polarised): 99 s on 16 vCPUs (AMD EPYC).", "PBEsol+U single point, 2 runs (20 atoms, 12 k-points, spin-polarised): 7 to 8 s each on 4 vCPUs (AMD EPYC).", "PBEsol+U search for the lowest filling of the orbitals (20 atoms, 12 k-points, spin-polarised, light settings): 79 s on 4 vCPUs (AMD EPYC 9R45).", "HSE06 single point with band energies (20 atoms, 36 k-points, bands at 8 k-points, spin-polarised): 6.8 min on 16 vCPUs (AMD EPYC).", "r²SCAN+U single point with independent-particle optics, 2 runs (20 atoms, 160 k-points, spin-polarised): 57 s (1 k-point for the optics, 84 empty bands) and 16 min (115 empty bands) on 16 vCPUs (AMD EPYC).", "Together these used 6.8 vCPU-hours."]}}